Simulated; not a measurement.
{"formula": "MgTi2O2(PO4)2", "space_group": "P2_1/c", "property": "point defect", "of": {"defect": "interstitial H"}, "method": {"name": "DD-RSH-CAM supercell at one k-point, with the atoms held where r²SCAN left them after a search in PBEsol, and corrected for its size", "program": "Our DFT code for the hybrid's energies, with VASP 6.6.1 for the search and the defect's orbitals, our DFT code for the band gap and the permittivities, and pydefect 0.10.1 for the correction", "known_error": "This sort of defect wasn't checked systematically, but donors' levels deeper than 0.1 eV were 0.4 eV from measured ones on average, and anion vacancies' 0.2 eV. Those checks against measurement, and any on this hybrid's levels in the notes, took its energies from VASP, and weren't repeated with our DFT code's, which are used here."}, "notes": ["Charges from +1 to −1 were calculated, in a supercell of 90 atoms whose images lie 10.4 Å apart. There, at one mean-value k-point, away from Γ, VASP relaxed eleven defect structures with PBEsol, and then, with r²SCAN, the best at each charge that the defect held. A relaxation stops, often at its first step in the second functional, once it is predicted to gain under 4 meV more in the first or 8 meV in the second, and that gain is counted. One that runs out of steps may have up to 50 meV left. The size correction (after Kumagai and Oba) uses a static permittivity of 8.9 to 14.2 by axis.", "Only its likeliest places were calculated, so a lower one may have been missed. Only the nearest neighbours are listed, so longer bonds may be left out.", "The remaining notes are on the crystal's structure and ground state.", "In a wide-gap oxide of Ti, V, Nb, Ta, Mo or W, the gap in r²SCAN is typically 0 to 15% below the measured edge of absorption, by our tests."], "caution": "Some of these results are doubtful; see the notes after them.", "values": {"host_band_gap_eV": 7.14, "stable_charges": [1, 0], "transition_levels": [{"charges": "+1/0", "above_valence_band_eV": 4.52, "below_conduction_band_eV": 2.62}]}, "structure": {"cell": {"a": 7.36, "b": 7.404, "c": 7.323, "beta": 119.47}, "sites": [["Mg", "2a", 0, 0, 0], ["Ti", "4e", 0.2665, 0.2225, 0.793], ["P", "4e", 0.2444, 0.6216, 0.9947], ["O", "4e", 0.0593, 0.7481, 0.4134], ["O", "4e", 0.2139, 0.0034, 0.3136], ["O", "4e", 0.2313, 0.1607, 1.0015], ["O", "4e", 0.2592, 0.5083, 0.1768], ["O", "4e", 0.443, 0.7336, 0.0716]], "relaxed_in": "r²SCAN", "starting_structure": "a calculated one from the Materials Project"}, "ground_state": {"method": "r²SCAN", "program": "our DFT code", "energy_above_hull_meV_per_atom": 0, "magnetic_order": "none"}, "notes_on_the_results": {"notes": ["VASP then ran DD-RSH-CAM on three of the defect's structures and on the perfect cell, with the atoms held. Those are the states that were stable in r²SCAN or might become so, and the hybrid hasn't tested any other charge. The valence-band top is the perfect cell's highest level, moved by r²SCAN's step from its k-point to the true top, and the gap of 7.1 eV is DD-RSH-CAM's by our DFT code. DD-RSH-CAM's share of exact exchange falls from 100% at short range to 28% at long range, which is the inverse of the crystal's electronic permittivity, and is half way between at 0.3 Å. Where a band edge is made of d levels whose shell isn't full, DD-RSH-CAM's gap can be far too wide: by 1 to 3 eV in the monoxides from MnO to NiO (Liu et al., 2020, J. Phys.: Condens. Matter 32, 015502). In our tests it is 0.7 eV too wide in TiO₂, whose shell is empty, and in LiCoO₂, whose cobalt has no moment, it is 6.5 eV where HSE06 gives 4.2. Our DFT code then ran each of VASP's DD-RSH-CAM supercells again, with its own PAW files, starting from VASP's spins, and sought no other spin. The hybrid's energies and forces, the potentials for its size corrections and the perfect cell's levels are all our DFT code's. VASP's runs give only the shapes and heights of the defect's orbitals, which decide whether a state counts, and the atoms' shares of the spin.", "As the Fermi level rises through the gap, the defect's charge goes from +1 to 0. (+1/0) lies 4.52 eV above the valence-band top and 2.62 eV below the conduction-band bottom. No negative state was found to be stable in the gap.", "Counting from the valence-band top, the study from r²SCAN's energies, in HSE06's gap of 5.1 eV, has (+1/0) at 3.95 eV. That puts (+1/0) 1.12 eV below HSE06's conduction-band bottom. Not all of that study's levels are settled.", "At a charge of +1, it has 1 O at 0.99 Å. At a charge of 0, with one unpaired electron and 96% of the atoms' spin on one Ti, it has 1 O at 0.98 Å.", "At a charge of 0, DD-RSH-CAM leaves a force of 2.6 eV/Å, net of any in the perfect cell, on an atom, so that state might gain up to some tenths of an eV by relaxing."]}, "run_times": {"this_property": ["Our DFT code, r²SCAN DFPT permittivity and Born charges with their ground state (30 atoms, 36 k-points, further k-points of its own for the field's response): 22 s on 16 vCPUs (AMD EPYC).", "Our DFT code, RPA@r²SCAN dielectric matrix at one q-point with its ground state (30 atoms, 4 k-points, 1,449 empty bands, 150 eV screening cutoff): 69 s on 16 vCPUs (AMD EPYC).", "Our DFT code, DD-RSH-CAM single point (30 atoms, 20 k-points): 94 s on 16 vCPUs (AMD EPYC).", "Our DFT code, DD-RSH-CAM's screened stand-in single point with band energies (30 atoms, 20 k-points, bands at 3 k-points): 3.0 min on 16 vCPUs (AMD EPYC).", "Our DFT code, r²SCAN single point (30 atoms, 36 k-points): 15 s on 4 vCPUs (AMD EPYC).", "Our DFT code, HSE06 single point with band energies (30 atoms, 20 k-points, bands at 3 k-points): 1.8 min on 16 vCPUs (AMD EPYC).", "Our DFT code, r²SCAN single point with band energies (30 atoms, 64 k-points, bands at 4 k-points): 7 s on 16 vCPUs (AMD EPYC).", "Our DFT code, r²SCAN DFPT Γ-point phonons, permittivity and Born charges with their ground state (30 atoms, 36 k-points, further k-points of its own for the field's response): 82 s on 16 vCPUs (AMD EPYC).", "pydefect, finite-size charge corrections, 15 runs: 2 to 5 s each on 4 vCPUs (AMD EPYC), summing to 36 s.", "Our DFT code, DD-RSH-CAM single point of a supercell, 4 runs (1 k-point): from 3.2 min (91 atoms) to 17 min (91 atoms, spin-polarised) on 4 vCPUs (Intel Xeon), summing to 35 min.", "Its runs, timed or not, include those on the perfect crystal, and the semilocal search for the defect's structures."]}}